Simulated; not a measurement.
{"step": "Si–F + H₂O → Si–OH + HF", "site": "a dangling bond on Si, backed by three C", "place": "0.7 Å into the 4H-SiC from interface 1, the Si face, (0001), of 4H-SiC under nitrided SiO₂", "stack": "nitrided SiO₂ on the polar faces of 4H-SiC", "series": ["water at one passivated site (at H183, a dangling bond on Si, backed by three C) in a stack of nitrided SiO₂ on the polar faces of 4H-SiC, by the passivant"], "model": "The clean cell has 283 atoms and is 11.1 × 11.1 Å in the plane. It repeats 15 Å of 4H-SiC and 12 Å of amorphous SiO₂, with no vacuum. In the plane the 4H-SiC has r²SCAN's lattice constant (a = 3.078 Å). The film is one small, fully bonded network of about 2.3 g/cm³, which stands in for the glass. It has five N atoms near interface 1, but its band edges and permittivity are taken as the pure oxide's. Interface 1 has six Si–O and five Si–N bonds to the film, with one C adatom on three Si. Interface 2 has three C–Si and three C–O bonds to the film, with eight threefold N atoms in place of C. The cell is one of 48 networks that were annealed by switching bonds under a model of springs, with three H atoms on chosen sorts of site. The learned potential PET-MAD relaxed the lowest, and r²SCAN chose among eight for a low energy, a clean gap, a small field in the channel and a usual density. The cell was aged until 47 anneals and pushes with PET-MAD proposed nothing that r²SCAN put 0.01 eV lower. r²SCAN then relaxed its atoms and its period. A real interface has many local structures, and this is only one.", "method": "Plane-wave PAW DFT in our DFT code, with waves that fade out about a cutoff of 510 eV and end at 561, the one k-point (¼, ¼, ¼) and 0.01 eV of Gaussian smearing. A model of springs sketched routes for this step, with its possible partners and the sides from which they meet. PET-MAD and another learned potential followed those, and proposed 8 routes. The meta-GGA r²SCAN took a single point at each one's top, and relaxed the ends of the lowest 5, with all atoms free in a fixed lattice. It ran a climbing-image nudged elastic band of five inner images on 4 of them, and the one with about the lowest top is given, with a preference for the named bonds and for low ends. The screened hybrid HSE06 then relaxed that route's ends and band again. The values in the double range-separated hybrid HISS are single points on HSE06's structures. The values in r²SCAN+rVV10 and the GGA RPBE are single points on r²SCAN's structures. The periodic images of each stage's fitted dipole are removed by this study's own model of layered dielectrics. Every functional's start, top and end were solved with a search for lower electronic states. This is one step at one site of one model, and another mechanism can be lower. The energies have no vibrations, tunnelling or temperature.", "known_errors": "Against 10 measured activation energies of H₂'s reaction with dangling bonds and of the H's loss, with zero-point terms, HSE06 was 0.35 eV off on average (16% of their size). That missed our marks, but beat predicting no change between like cases. The others' mean misses were: HISS 0.36 eV (17%), r²SCAN 0.39 eV (18%). At the Si and Ge of a channel, its barriers counted from H₂ in the gas were on average 0.33 eV too low (21%), and its energies to free an H atom 0.48 eV too high (18%). Some of the measured barriers count from H₂ dissolved in the oxide, which could move that first error by 0.1 eV (6%) either way. Those are all in Si, SiGe, SiC or SiO₂, and no other material's, passivant's or step's energy was checked. In 162 cases drawn at random, a wider search from another seed found a top over 0.1 eV lower in r²SCAN for 11, by up to 1.05 eV (65% of its barrier). In 124 cases, VASP's r²SCAN barrier on the same structures differed by 0.01 eV on average (0.9%). A site alone was relaxed once from the clean stack's structure, with no search for lower forms. ", "notes": ["In HSE06 and r²SCAN the program warned that an end may lie above its minimum, which would make the barrier from it too low.", "In HSE06 the path dips at least 0.15 eV under its start on that side of the top, so the barrier from that dip is higher.", "In r²SCAN the path dips at least 0.19 eV under its start on that side of the top, so the barrier from that dip is higher."], "conventions": "The reaction energy is the end's less the start's. Each is this route's own local minimum, with the reactants or the products side by side, and their lowest form can lie well under it. Atoms keep their numbers in the clean stack, but for added ones and the site's own H, which follow those, and z runs across the layers. Each near atom is given in one periodic image, so a bond may cross the cell's edge. An IAO charge is an atom's charge in our DFT code's intrinsic atomic orbitals.", "bonds_in_HSE06": {"broken": ["Si177–F284", "O285–H287"], "formed": ["Si177–O285", "F284–H287"]}, "barrier_eV": {"HSE06": 1.19, "HISS": 1.26, "r²SCAN": 1.25, "r²SCAN+rVV10": 1.24, "RPBE": 1.24}, "reverse_barrier_eV": {"HSE06": 1.55, "HISS": 1.58, "r²SCAN": 1.51, "r²SCAN+rVV10": 1.47, "RPBE": 1.78}, "reaction_energy_eV": {"HSE06": -0.35, "HISS": -0.32, "r²SCAN": -0.27, "r²SCAN+rVV10": -0.24, "RPBE": -0.54}, "eV over the neutral passivated site alone and H₂O in the gas": {"start": {"HSE06": 0.58, "HISS": 0.51, "r²SCAN": 0.29, "r²SCAN+rVV10": 0.04, "RPBE": 1.1}, "top": {"HSE06": 1.77, "HISS": 1.77, "r²SCAN": 1.54, "r²SCAN+rVV10": 1.28, "RPBE": 2.34}, "end": {"HSE06": 0.22, "HISS": 0.19, "r²SCAN": 0.03, "r²SCAN+rVV10": -0.2, "RPBE": 0.56}}, "agreement_of_the_functionals": {"spread_of_the_barrier": "0.07 eV, or 6% of HSE06's barrier", "all_give_the_reaction_energy_one_sign": true}, "paths": {"HSE06": {"distance_along_it_angstrom": [0.0, 3.14, 6.72, 9.63, 12.44, 15.55, 19.2], "uncorrected_energy_eV": [0.0, -0.15, 1.19, 0.43, 0.11, -0.34, -0.35], "lengths_angstrom": {"Si177–F284": [1.61, 1.61, 2.51, 3.8, 5.38, 7.01, 8.2], "Si177–O285": [3.75, 3.97, 1.73, 1.66, 1.64, 1.63, 1.63], "F284–H287": [2.25, 1.87, 1.16, 0.95, 0.93, 0.93, 0.93], "O285–H287": [0.96, 0.96, 1.12, 1.58, 3.4, 5.41, 7.02]}}, "r²SCAN": {"distance_along_it_angstrom": [0.0, 3.31, 7.01, 10.04, 13.22, 16.36, 19.28], "uncorrected_energy_eV": [0.0, -0.19, 1.24, 0.47, 0.13, -0.15, -0.27], "lengths_angstrom": {"Si177–F284": [1.61, 1.61, 2.49, 3.86, 5.73, 7.34, 8.22], "Si177–O285": [3.76, 4.05, 1.74, 1.67, 1.64, 1.64, 1.64], "F284–H287": [2.21, 1.94, 1.2, 0.95, 0.94, 0.93, 0.94], "O285–H287": [0.96, 0.96, 1.11, 1.61, 3.75, 5.73, 7.01]}}}, "hydrogen's_vibrations_in_r²SCAN": {"moving_atoms_with_all_others_held": ["H287"], "harmonic_modes_per_cm": {"start": [419, 1132, 3710], "top": [986, 1085, 1913], "end": [487, 592, 3659]}, "note": "The top's unstable mode needs atoms that are held here, so it isn't among these, and the top's zero-point term keeps a mode too many.", "zero_point_energy_to_add_eV": {"barrier": {"H": -0.079, "D": -0.056}, "reverse_barrier": {"H": -0.047, "D": -0.033}, "reaction_energy": {"H": -0.032, "D": -0.023}}}, "rates": {"about": "Estimates as (kT/h) exp(−barrier/kT), with any zero-point term above, and with no entropy or tunnelling. They are for atoms that already lie as at that end, so the supply of a reactant isn't in them. A barrier under 0.15 eV has none, nor has a path with no top between its ends, or an end that is held or that lies over a dip. The isotope ratio is from the harmonic partition functions of the modes above. An error of 0.1 eV is a factor of 18 at 125 °C, and of 6 at 400 °C.", "reverse at 125 °C": {"log10_per_second": {"HSE06": -6.1, "HISS": -6.5, "r²SCAN": -5.6, "r²SCAN+rVV10": -5.1, "RPBE": -9.0}, "spread_in_decades": 3.9, "rate_over_that_with_D_for_every_moving_H": 1.8}, "reverse at 400 °C": {"log10_per_second": {"HSE06": 1.9, "HISS": 1.7, "r²SCAN": 2.2, "r²SCAN+rVV10": 2.5, "RPBE": 0.2}, "spread_in_decades": 2.3, "rate_over_that_with_D_for_every_moving_H": 1.4}}, "electrons_in_HSE06": {"gap of 4H-SiC, eV": 3.13, "start": {"iao_charges": {"F284": -0.54, "O285": -0.71, "H286": 0.41, "H287": 0.4, "Si177": 1.33}}, "top": {"iao_charges": {"F284": -0.56, "O285": -0.71, "H286": 0.39, "H287": 0.42, "Si177": 1.26}}, "end": {"iao_charges": {"F284": -0.5, "O285": -0.82, "H286": 0.4, "H287": 0.47, "Si177": 1.28}}}, "ends_in_HSE06": {"start": [{"atom": "F284", "bonds_angstrom": {"Si177": 1.606}}, {"atom": "O285", "bonds_angstrom": {"H286": 0.959, "H287": 0.959}, "bond_angles_degrees": [105.0]}, {"atom": "H286", "bonds_angstrom": {"O285": 0.959}}, {"atom": "H287", "bonds_angstrom": {"O285": 0.959}}, {"atom": "Si177", "bonds_angstrom": {"F284": 1.606, "C163": 1.865, "C161": 1.867, "C164": 1.882}, "bond_angles_degrees": [100.7, 106.6, 110.2, 112.3, 113.1, 113.5]}], "end": [{"atom": "F284", "bonds_angstrom": {"H287": 0.931}}, {"atom": "O285", "bonds_angstrom": {"H286": 0.96, "Si177": 1.634}, "bond_angles_degrees": [116.3]}, {"atom": "H286", "bonds_angstrom": {"O285": 0.96}}, {"atom": "H287", "bonds_angstrom": {"F284": 0.931}}, {"atom": "Si177", "bonds_angstrom": {"O285": 1.634, "C161": 1.882, "C163": 1.894, "C164": 1.896}, "bond_angles_degrees": [103.0, 108.3, 110.3, 110.8, 112.0, 112.6]}]}, "near_atoms_in_HSE06_angstrom": {"start": {"H287": [1.55, 1.27, 1.15], "O285": [0.89, 1.93, 1.35], "F284": [0.36, 0.28, -0.48], "H286": [0.07, 1.58, 1.0], "Si177": [0.44, 0.45, -2.07], "O263": [-0.32, -0.08, 2.83], "C161": [-1.28, -0.08, -2.57], "O226": [1.94, -0.95, 1.78], "C163": [1.77, -0.74, -2.65], "O232": [1.74, -2.33, -0.41], "Si210": [2.74, -1.44, 0.5], "N186": [3.28, 0.01, -0.27], "Si174": [-2.55, 1.19, -2.04], "C164": [0.87, 2.2, -2.58], "N188": [-0.39, 3.71, -0.26], "O251": [2.39, 3.0, -0.38], "Si179": [3.44, -0.2, -1.99], "Si214": [-0.74, 1.11, 3.86], "O272": [-0.33, 2.65, 3.52], "Si199": [1.24, 3.99, 0.31], "O273": [3.62, 1.93, 1.87], "Si205": [4.29, 1.0, 0.74], "Si146": [-1.26, -0.04, -4.48], "O247": [1.21, -1.97, 3.97], "O266": [1.16, 4.39, 1.86], "Si148": [1.76, -0.75, -4.52], "Si201": [0.9, 3.72, 3.31], "Si149": [0.88, 2.21, -4.49], "O279": [-0.05, 0.7, 5.25], "O258": [2.27, 3.01, 3.74], "O227": [0.29, -4.38, 5.96], "Si206": [1.49, -1.16, 7.55], "Si216": [-1.12, -5.16, 5.8], "O230": [0.16, -2.05, 7.73], "O228": [-2.27, -4.65, 6.8], "Si192": [-0.95, -1.91, 8.89]}, "top, those over 0.1 Å from the start": {"H287": [0.0, 0.0, 0.0], "O285": [0.39, 0.99, -0.34], "F284": [-0.14, -1.12, -0.28], "H286": [-0.05, 1.85, -0.09], "Si177": [0.44, 0.58, -2.03], "O263": [-0.24, -0.15, 2.74], "O226": [1.98, -1.12, 1.79], "C163": [1.74, -0.67, -2.58], "O232": [1.96, -2.48, -0.43], "Si210": [2.84, -1.52, 0.51], "C164": [0.88, 2.29, -2.64], "Si214": [-0.67, 1.01, 3.78], "O272": [-0.18, 2.51, 3.34], "Si199": [1.29, 4.1, 0.24], "O273": [3.51, 1.87, 1.91], "O266": [1.26, 4.17, 1.82], "O258": [2.34, 3.04, 3.85]}, "end, those over 0.1 Å from the start": {"H287": [-0.84, -2.12, 6.04], "O285": [0.32, 0.47, -0.38], "F284": [-1.59, -2.11, 5.49], "H286": [1.08, 0.82, 0.1], "O263": [-0.26, -0.1, 2.74], "O251": [2.28, 2.96, -0.39], "Si214": [-0.71, 1.06, 3.78], "O272": [-0.21, 2.56, 3.35], "Si199": [1.24, 4.08, 0.22], "O266": [1.23, 4.18, 1.8]}}, "other_routes_in_r²SCAN": ["Its top lies 0.00 eV over the given one's, and in it Si177–O285 doesn't change as named.", "Its top lies 0.07 eV over the given one's.", "Its top lies 0.07 eV over the given one's."], "run_times": ["r²SCAN relaxation in our DFT code (283 atoms): 42 s on 16 vCPUs (AMD EPYC).", "r²SCAN single point with a search for lower states in our DFT code, 2 runs (283 atoms): 96 to 200 s each on 16 vCPUs (AMD EPYC, Intel Xeon 6975P-C).", "sketches of the reaction's routes from a model of springs: 4 s on 2 vCPUs (AMD EPYC).", "searches for saddles and their ends with a learned potential, and not DFT (286 atoms): 128 s on one shared H100.", "r²SCAN single point in our DFT code, 8 runs (286 atoms): 37 to 118 s each on 16 vCPUs (AMD EPYC, AMD EPYC 9755, Intel Xeon, Intel Xeon 6975P-C, Intel Xeon Platinum 8175M).", "r²SCAN relaxation of a reaction's end in our DFT code, 7 runs (283 to 286 atoms): 80 to 398 s each on 16 vCPUs (AMD EPYC, Intel Xeon, Intel Xeon Platinum 8488C).", "r²SCAN relaxation of a reaction's end in our DFT code, 10 runs (286 atoms): 10 to 17 s each on one H100.", "search of the reaction's routes with the learned potential PET-MAD (286 atoms): 1,546 s on 16 vCPUs (AMD EPYC).", "r²SCAN elastic band in our DFT code, 4 runs (286 atoms): 41 to 63 s each on one H100.", "r²SCAN single point with a search for lower states in our DFT code, 3 runs (286 atoms): 12 s each on one H100.", "HSE06 relaxation in our DFT code (283 atoms): 272 s on 16 vCPUs (AMD EPYC).", "HSE06 single point with a search for lower states in our DFT code, 5 runs (283 to 286 atoms): 30 to 34 s each on one H100.", "HSE06 relaxation of a reaction's end in our DFT code, 3 runs (283 to 286 atoms): 13 to 15 s each on one H100.", "HSE06 elastic band in our DFT code (286 atoms): 163 s on one H100.", "HISS single point with a search for lower states in our DFT code, 4 runs (283 to 286 atoms): 47 s each on one H100.", "HISS single point with a search for lower states in our DFT code (283 atoms): 56 s on one H200.", "RPBE single point with a search for lower states in our DFT code, 3 runs (286 atoms): 10 to 11 s each on one H100.", "RPBE single point with a search for lower states in our DFT code, 2 runs (283 atoms): 116 to 132 s each on 16 vCPUs (AMD EPYC, Intel Xeon 6975P-C).", "r²SCAN+rVV10 single point with a search for lower states in our DFT code, 3 runs (286 atoms): 11 s each on one H100.", "r²SCAN+rVV10 single point with a search for lower states in our DFT code, 2 runs (283 atoms): 126 to 166 s each on 16 vCPUs (AMD EPYC, Intel Xeon 6975P-C).", "r²SCAN displacements of hydrogen in our DFT code, 3 runs (286 atoms): 178 to 217 s each on 16 vCPUs (AMD EPYC 9755, Intel Xeon 6975P-C)."]}